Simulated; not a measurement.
{"step": "CH2CHCHCH2* → CH2CHCHCH* + H*", "face": "Ru(10-11)", "about": "Part of a network of reactions for the thermal atomic layer deposition of Ru on itself. The slab was cut from the crystal at rev-vdW-DF2's lattice (a = 2.711, c = 4.276 Å), and is 6.5 Å thick, with its lowest 50% of atoms held. In rev-vdW-DF2 its surface energy is 10% above that of the lowest face that was tried, (0001). In rev-vdW-DF2's tests of this slab with Cl, CO and an adatom, a finer k-mesh than the energies' moved an energy of adsorption by up to 0.02 eV (1.0%), a wider cell (where the site was the same) by 0.008 eV (0.4%), and more held layers by 0.09 eV (4.8%), where the percentages are of those energies' mean size.", "method": "Plane-wave PAW DFT in our DFT code. rev-vdW-DF2 made the structures and vibrations, from starts that learned potentials proposed, and r²SCAN+rVV10, optB88-vdW and RPBE are single points on those structures. optB88-vdW is close kin to rev-vdW-DF2, so their agreement shows little, and RPBE has no dispersion, so it binds large fragments too weakly. A star marks what is adsorbed. Each fragment is alone in its cell on a clean face, where a film that grows is crowded and rough. Energies are electronic, with no zero-point energy unless they say so. The slab is Ru56, with its lowest 28 atoms held, in a cell of 0.93 nm² by 22.5 Å, with a dipole correction. Its k-mesh is 2×2 shifted for structures and 3×3 for energies, which are extrapolated from a Gaussian smearing of 0.2 eV. Each energy had a search for lower electronic states. rev-vdW-DF2's also tested for a magnet, and the other methods have spin only where it found one. Wavenumbers are with the slab held still, so by the reduced mass the stretch of a bond to one of its atoms is too low, by up to about half where that atom is much the lighter. Reactants and products are each at their lowest found, and apart, from runs that aren't among those timed here. Free molecules and solids were relaxed in rev-vdW-DF2 too, in cells and meshes of their own, and each method has one cutoff for them and the slab. Atoms count as bonded within 1.22 times the sum of their covalent radii plus 0.1 Å, and hollows of different stacking aren't told apart.", "search": "The learned potential PET-MAD began 18 scans and 40 guesses with the bonds half made, and refined the lowest, which it also tried at 24 other places. Another learned potential climbed from 32 copies of the lowest tops. DFT tried 4 of the lowest paths, and a lower one may exist. Moves between sites and conformers are taken to be faster than the step. One calculator jumped between all these structures, which is the likely cause of any warning on its trajectory's energy.", "known_errors": ["Against 15 barriers of small molecules on Ru, Rh, Ir and NiAl, derived from measurements (three are those of functionals that match molecular beams, one of them RPBE), the mean absolute error was 0.41 eV (46% of the mean size) in rev-vdW-DF2, 0.50 (55%) in r²SCAN+rVV10, 0.35 (39%) in optB88-vdW and 0.16 (18%) in RPBE. On average rev-vdW-DF2 put the 7 from the gas 0.56 eV (77%) too low, the 5 splittings on the surface 0.29 eV (31%) too low and the 3 recombinations 0.28 eV (22%) too high. In rev-vdW-DF2, 29 differences between them of over 0.2 eV (0.87 on average) were 58% off, and 86% had the right sign. So rev-vdW-DF2 missed our pass mark (0.2 eV and 25%, with differences under 50% off and 85% right in sign). RPBE met it. Trends between faces are barely tested. No measured case had a halogen, a precursor or a large ligand, or was on Mo or a silicide.", "A random 162 steps were searched again on PET-MAD alone, about three times as hard and from another seed. In rev-vdW-DF2 its top was over 0.1 eV lower (about 14% of a typical barrier) in 24, and that much higher in 11. Only 10 of the lower ones were converged saddles that lead to the products, and those were at most 0.5 eV lower.", "As a test of the program alone, VASP made r²SCAN+rVV10 single points on the same structures for 1099 steps of smaller fragments without spin. Its barriers differed from our DFT code's by a mean 0.004 eV (0.6% of their mean size), and by at most 0.03."], "outcome": "The top is a saddle that was converged on DFT's forces, with a negative curvature along its mode. DFT relaxations from its two sides gave the structures before and after it. Those could stop at 0.05 eV/Å, so either may be a shelf and no true minimum.", "top_above_the_reactants_eV": {"rev-vdW-DF2": 0.3, "r²SCAN+rVV10": 0.31, "optB88-vdW": 0.35, "RPBE": 0.35, "range": "0.05 eV, 15% of their mean size (0.05 eV without RPBE)"}, "top_above_the_free_molecule_eV": {"rev-vdW-DF2": -2.45, "r²SCAN+rVV10": -2.88, "optB88-vdW": -2.17, "RPBE": -0.93, "range": "1.95 eV, 93% of their mean size (0.71 eV without RPBE)", "signs": "agree"}, "reaction_energy_eV": {"rev-vdW-DF2": -0.34, "r²SCAN+rVV10": -0.4, "optB88-vdW": -0.28, "RPBE": -0.28, "range": "0.12 eV, 37% of their mean size (0.12 eV without RPBE)", "signs": "agree"}, "rates": {"about": "By transition-state theory, at kT/h over the highest in free energy of the top and the two sides, with no tunnelling, diffusion or count of equivalent paths. Where two fragments meet, a constant is per site, and is to be multiplied by both coverages. The adsorbate's atoms vibrate harmonically on a rigid slab, with imaginary modes and those under 50 cm⁻¹ raised to that, which understates the entropy of what is loosely bound.", "°C": [200, 300, 400], "forward": {"rev-vdW-DF2_zero_point_change_to_the_top_eV": -0.13, "rev-vdW-DF2_prefactor_over_the_top_at_300_°C_per_s": "8.4e+12", "log10_rate_constant_per_s": {"rev-vdW-DF2": [10.9, 11.4, 11.6], "r²SCAN+rVV10": [10.9, 11.3, 11.6], "optB88-vdW": [10.5, 11.0, 11.3], "RPBE": [10.5, 11.0, 11.3], "range": [0.4, 0.4, 0.3], "range_without_RPBE": [0.4, 0.4, 0.3]}}, "backward": {"rev-vdW-DF2_zero_point_change_to_the_top_eV": -0.02, "rev-vdW-DF2_prefactor_over_the_top_at_300_°C_per_s": "8.4e+12", "log10_rate_constant_per_s": {"rev-vdW-DF2": [6.2, 7.4, 8.3], "r²SCAN+rVV10": [5.5, 6.9, 7.8], "optB88-vdW": [6.4, 7.6, 8.4], "RPBE": [6.4, 7.6, 8.4], "range": [0.9, 0.7, 0.6], "range_without_RPBE": [0.9, 0.7, 0.6]}}, "from_the_gas": {"about": "Of an ideal gas that is trapped at every collision, and then either leaves or takes this step, on 15 sites a nm².", "collisions_per_site_and_s_at_10_Pa": [11000.0, 10000.0, 9200.0], "log10_chance_per_collision": {"rev-vdW-DF2": [0.0, 0.0, 0.0], "r²SCAN+rVV10": [0.0, 0.0, 0.0], "optB88-vdW": [0.0, 0.0, 0.0], "RPBE": [0.0, 0.0, 0.0], "range": [0.0, 0.0, 0.0], "range_without_RPBE": [0.0, 0.0, 0.0]}}}, "in_rev-vdW-DF2": {"apart": {"CH2CHCHCH2*": "C to 2 Ru (×4); H to 1 Ru", "CH2CHCHCH*": "C to 3 Ru; C to 1 Ru (×2); C to 2 Ru", "H*": "H to 3 Ru"}, "along_the_path": {"before": {"eV_against_the_top_on_the_structures_mesh": -0.3, "parting_C8–H9_Å": 1.16, "bonded": "C to 2 Ru (×4); H to 1 Ru"}, "top": {"eV_against_the_top_on_the_structures_mesh": 0.0, "parting_C8–H9_Å": 1.61, "bonded": "C to 1 Ru (×2); C to 2 Ru (×2); H to 1 Ru (×2)"}, "after": {"eV_against_the_top_on_the_structures_mesh": -0.5, "parting_C8–H9_Å": 2.63, "bonded": "C to 2 Ru (×3); H to 1 Ru; C to 1 Ru; H to 3 Ru"}}, "at_the_top": {"bonds_to_the_slab_Å": {"C1–Ru(s)": [2.18], "C4–Ru(s)": [2.1, 2.39], "H5–Ru(s)": [1.97], "C6–Ru(s)": [2.42], "C8–Ru(s)": [2.1, 2.13], "H9–Ru(s)": [1.67]}, "own_bonds_Å": {"C1–C4": 1.46, "C4–H5": 1.15, "C4–C6": 1.46, "C6–C8": 1.43}, "bader_charge_e": -0.61, "bader_charges_e": {"C1": -0.2, "C4": -0.2, "C6": -0.09, "C8": -0.28}, "work_function_eV": {"clean": 5.2, "with_it": 4.4}, "d_band_centre_of_the_bonded_atoms_when_clean_eV": -1.38, "largest_move_of_a_slab_atom_Å": 0.12, "wavenumbers_cm-1": "859i 102 163 247 318 334 354 432 508 533 586 669 787 857 886 915 975 1014 1086 1158 1187 1217 1355 1367 1778 2406 2827 3003 3024 3047", "structure_Å": "C1 0.00 0.00 1.94; H2 -0.83 0.12 2.65; H3 0.52 -0.98 2.04; C4 0.87 1.14 1.69; H5 2.00 0.96 1.69; C6 0.41 2.50 1.98; H7 -0.33 2.60 2.79; C8 1.10 3.69 1.57; H9 2.69 3.50 1.42; H10 1.08 4.54 2.26; Ru(s) -0.48 1.02 0.08; Ru(s) 2.26 1.01 -0.26; Ru(s) -0.45 3.76 0.12; Ru(s) 2.27 3.75 -0.18"}}, "notes": ["No barrier was sought between the gas and its adsorbed state."], "run_times": ["a search for a fragment's poses with the learned potential PET-MAD (66 atoms): 284 s on 16 vCPUs (AMD EPYC).", "a search for a step's saddles with the learned potential PET-MAD (66 atoms): 459 s on 16 vCPUs (Intel Xeon).", "rev-vdW-DF2 search for a saddle and its ends in our DFT code, with the learned potential PET-MAD choosing the steps, 2 runs (66 atoms): 655 to 686 s each on 16 vCPUs (AMD EPYC, Intel Xeon).", "rev-vdW-DF2 relaxation of a slab in our DFT code (56 atoms): 27 s on 16 vCPUs (AMD EPYC).", "rev-vdW-DF2 single point on a slab in our DFT code, with a search for lower electronic states, 3 runs (56 to 66 atoms): 19 to 288 s each on 16 vCPUs (AMD EPYC).", "r²SCAN+rVV10 single point on a slab in our DFT code, with a search for lower electronic states, 2 runs (56 to 66 atoms): 134 to 461 s each on 16 vCPUs (AMD EPYC, Intel Xeon).", "optB88-vdW single point on a slab in our DFT code, with a search for lower electronic states, 2 runs (56 to 66 atoms): 45 to 133 s each on 16 vCPUs (AMD EPYC, Intel Xeon).", "RPBE single point on a slab in our DFT code, with a search for lower electronic states, 2 runs (56 to 66 atoms): 36 to 65 s each on 16 vCPUs (AMD EPYC, Intel Xeon).", "searches for saddles and their ends with a learned potential, and not DFT (66 atoms): 15 s on one shared H100.", "rev-vdW-DF2 force constants of an adsorbate by finite differences in our DFT code, 2 runs (66 atoms): 342 to 630 s each on 16 vCPUs (AMD EPYC, Intel Xeon)."]}